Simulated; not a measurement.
{"formula": "Ag6SeF5", "space_group": "C2/m", "property": "optical response and colour of a metal", "method": {"name": "r²SCAN", "program": "dft", "known_error": "In our tests on 21 metals, its reflectance near 633 nm missed the measured one by 4 percentage points in the median, but by 19 to 28 in copper, TiN and AuAl₂, and in an earlier test by 38 in VN."}, "notes": ["The spectrum is that of independent particles, without local fields or spin–orbit coupling. The free electrons' damping isn't calculated, but taken as 0.1 eV. The transitions between bands are smeared by 0.1 eV, and their lifetimes, which would smooth peaks and dips, are left out.", "A reflectance is a flat surface's at normal incidence, and the colour is that of its mirror reflection in daylight. They and ε are means over polarisations. The film is free-standing and has that mean ε, and the sunlight is AM1.5G. The sphere is far smaller than the wavelength, and a value for a range is a mean over photon energy.", "r²SCAN puts the filled d bands of Ag too high, so any transitions from them begin too low, in a true metal by some tenths of an eV.", "The lowest plasmon is taken as the first energy at which ε₁ rises through zero with an ε₂ under 2, or under 5 if that zero is sharp. The strongest peak of energy loss can lie far higher."], "structure": {"cell": {"a": 6.448, "b": 11.681, "c": 5.252, "beta": 111.6}, "sites": [["Ag", "4i", 0.2376, 0, 0.6936], ["Ag", "8j", 0.2461, 0.1702, 0.2344], ["Se", "2a", 0, 0, 0], ["F", "2d", 0, 0.5, 0.5], ["F", "4g", 0, 0.3466, 0], ["F", "4h", 0, 0.2008, 0.5]], "relaxed_in": "r²SCAN", "starting_structure": "a calculated one from the Alexandria database"}, "values": {"unscreened_plasma_energy_of_free_electrons_eV": 1.84, "least_unscreened_plasma_energy_over_polarisations_eV": 0.83, "polarisation_of_plasmon_and_onset": "in the direction in which the crystal conducts best", "lowest_plasmon_eV": 1.03, "interband_onset_eV": null, "width_of_clear_window_above_plasmon_eV": 0.15, "reflectance_percent": {"450 nm": 15, "550 nm": 16, "633 nm": 16, "650 nm": 16}, "permittivity_at_633_nm": {"ε1": 3.8, "ε2": 2.8}, "interband_ε2": {"0.5 eV": 4.6, "0.75 eV": 1.1, "1 eV": 2.3, "1.25 eV": 3.1, "1.5 eV": 3.1, "2 eV": 2.7, "3 eV": 1.8, "5 eV": 3.6}, "colour_CIELAB": {"L*": 47, "a*": -1, "b*": 2, "C*": 2}, "sunlight_absorbed_by_an_opaque_piece_percent": 78, "daylight_through_a_10_nm_film_percent": 75, "width_of_hyperbolic_range_eV": 0.36, "absorption_of_a_small_sphere_in_water_um2_per_um3": {"400 to 700 nm": 10, "700 to 1350 nm": 7.1}, "mean_interband_ε2_from_800_to_2500_nm": 2.6}, "ground_state": {"method": "r²SCAN", "program": "dft", "energy_above_hull_meV_per_atom": 24, "magnetic_order": "none"}, "notes_on_the_results": {"notes": ["The free electrons' plasma energy is 1.84 eV (2.4 at 21° from c, 1.9 at 43° from a and 0.8 along b). The plasmon is given for light polarised in the direction in which the crystal conducts best. With the transitions between bands, the lowest plasmon lies at 1.03 eV, where that polarisation's ε₁ rises through zero and ε₂, with the free electrons' part, is 0.96.", "Up to 8 eV, the mean ε₂ of the transitions between bands has local peaks of 3.4 at 1.4 eV and 4.7 at 4.2 eV. For light polarised in the direction in which the crystal conducts best, the ε₂ of the transitions between bands is already over 1 at 0.3 eV, the lowest energy that is looked at, so no onset is given. But it falls under 1 higher up. Counting only energies below 5 eV, it stays there longest from 0.70 eV, and that stretch ends at 1.17 eV. It stays under 1 from the plasmon up to 1.17 eV, which is a clear window of 0.15 eV.", "At 633 nm, depending on the polarisation, the reflectance runs from 14 to 18%, a contrast of 4 points.", "Between 0.5 and 5 eV, a small sphere of it in water absorbs with its most prominent peak at 0.86 eV, where its cross-section for each volume is 32 μm² per μm³ and ε is −3.6 + 1.2i for the polarisation that absorbs most. The sphere's plasmon needs ε₁ near −3.5 and a small ε₂.", "From 0.61 eV to 0.97 eV the crystal is hyperbolic: ε₁ is negative for one polarisation and positive for another, and in both larger in size than ε₂. The loss matters least at 0.76 eV, where ε is −6.9 + 1.9i at 30° from c and 7.1 + 1.6i along b. Its lower end is set by the positive ε₁, and just beyond it ε is 3.7 + 3.7i along b. Its upper end is set by the negative ε₁, and just beyond it ε is −0.88 + 0.95i at 17° from c."]}, "run_times": {"this_property": ["r²SCAN single point with independent-particle optics (12 atoms, 336 k-points, 139 bands, k·p interpolation between the k-points): 43 s on 16 vCPUs (AMD EPYC)."]}}